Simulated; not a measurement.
{"formula": "CuPd5Te8", "space_group": "F-43m", "property": "relaxed structure and formation energy", "method": {"name": "r²SCAN+rVV10", "program": "dft"}, "notes": ["A learned potential took the relaxation's first steps, and DFT finished it. No distortion of lower symmetry was looked for, except any that an order of spins or orbitals brings, so the crystal may be unstable against one.", "The values with spin–orbit coupling rest on a further run, with no atom moved. All the others leave it out.", "The hull is built from a list of measured and predicted phases of these elements, in the same method. Most of those were relaxed by a learned potential and then loosely by DFT, which in a few left the potential's cell as it was.", "In our tests the cohesive energies of 22 transition metals missed by 0.4 eV per atom on average, and a compound carries its elements' errors in proportion.", "The states at the Fermi level are averaged over about 0.1 eV.", "A label such as Pd1 counts that element's sites, in the structure's order.", "The formation energy is relative to fcc Cu, fcc Pd (ferromagnetic in r²SCAN+rVV10, unlike the real metal; the moments lower that metal by about 10 meV per Pd atom) and trigonal Te.", "Our list of phases has no other structure of this formula, so none was compared."], "values": {"formation_energy_eV_per_atom": -0.284, "energy_above_hull_meV_per_atom": 47, "cohesive_energy_eV_per_atom": 3.6, "band_gap_eV": 0.0, "states_at_fermi_level_per_eV_per_atom": 0.6, "unenhanced_sommerfeld_coefficient_mJ_per_K2_per_mol_of_atoms": 1.41, "density_g_per_cm3": 7.72, "volume_Å3_per_atom": 24.83, "magnetic_order": "none", "formation_energy_with_spin_orbit_eV_per_atom": -0.281, "band_gap_with_spin_orbit_eV": 0.0, "states_at_fermi_level_with_spin_orbit_per_eV_per_atom": 0.58, "dimensions_of_bonding": 3, "is_polar": false, "nearest_neighbours_Å": {"Cu–Te": 2.55, "Pd–Te": 2.6}, "neighbours": {"Cu": "4 Te at 2.55 Å [CuTe₄ tetrahedron]", "Pd1": "4 Te at 2.60 Å [PdTe₄ tetrahedron]", "Pd2": "6 Te (3 at 2.69 and 3 at 2.71 Å) [PdTe₆ octahedron, angles 85 to 94°]", "Te1": "4 Pd (1 at 2.60 and 3 at 2.69 Å)", "Te2": "1 Cu at 2.55 Å and 3 Pd at 2.71 Å"}, "shortest_distances_of_other_pairs_Å": {"Pd–Pd": 3.94}, "lowest_mixture_of_other_formulas": [{"formula": "PdTe2", "space_group": "P-3m1", "share_of_atoms": 0.75, "formation_energy_eV_per_atom": -0.349, "structure_is_from": "the Materials Project"}, {"formula": "Pd3Te2", "space_group": "R32", "share_of_atoms": 0.179, "formation_energy_eV_per_atom": -0.389, "structure_is_from": "OQMD"}, {"formula": "Cu", "share_of_atoms": 0.071}], "energy_above_that_mixture_meV_per_atom": 47}, "structure": {"cell": {"a": 11.161}, "sites": [["Cu", "4a", 0, 0, 0], ["Pd", "4c", 0.25, 0.25, 0.25], ["Pd", "16e", 0.6253, 0.6253, 0.6253], ["Te", "16e", 0.3847, 0.3847, 0.3847], ["Te", "16e", 0.868, 0.868, 0.868]], "relaxed_in": "r²SCAN+rVV10", "before_relaxation": {"source": "a calculated one from the Alexandria database", "space_group": "F-43m", "cell": {"a": 11.299}, "sites": [["Cu", "4a", 0, 0, 0], ["Pd", "4c", 0.25, 0.25, 0.25], ["Pd", "16e", 0.6252, 0.6252, 0.6252], ["Te", "16e", 0.3851, 0.3851, 0.3851], ["Te", "16e", 0.867, 0.867, 0.867]]}}, "notes_on_the_results": {"notes": ["Through its 4 Te, Cu shares corners with 12 Pd. Through its 4 Te, Pd1 shares corners with 12 Pd (Pd–Te–Pd 122°). Through its 6 Te, Pd2 shares edges with 6 Pd, and corners with 3 Cu and 3 Pd (Pd–Te–Pd 122°).", "No lower state came from starting with parallel or opposed spins."], "on_the_method": {"known_error": "On compounds with a large volume per atom in our tests, it missed measured formation enthalpies by 0.06 eV per atom and volumes by 1.7% on average. Its competing phases and elements may have used any of our builds. Put on one zero, their energies agreed within 0.13 meV per atom in nine of ten, but about one magnetic run in fifty ended in another state."}}, "run_times": {"relaxation_and_ground_state": ["The learned potential PET-MAD, first guess at the structure, which DFT may not use (14 atoms): 11 s on 4 vCPUs (AMD EPYC).", "r²SCAN+rVV10 single point, 8 runs (14 atoms): from 9 s (5×5×5 k-mesh, light settings) to 22 s (7×7×7 k-mesh) on 4 vCPUs (AMD EPYC), summing to 2.0 min.", "r²SCAN+rVV10 single point, 4 runs (spin-polarised, light settings): from 13 s (14 atoms, 5×5×5 k-mesh) to 62 s (28 atoms, 64 k-points) on 16 vCPUs, summing to 2.8 min.", "r²SCAN+rVV10 relaxation (14 atoms, 5×5×5 k-mesh, 5 steps): 10 s on 16 vCPUs (AMD EPYC).", "r²SCAN+rVV10 single point with band energies (14 atoms, 5×5×5 k-mesh, bands at 47 k-points): 20 s on 16 vCPUs (Intel Xeon).", "r²SCAN+rVV10 single point with density of states (14 atoms, 4×4×4 k-mesh, 8×8×8 k-mesh for the density of states): 18 s on 16 vCPUs (Intel Xeon).", "r²SCAN+rVV10+SOC single point with density of states (14 atoms, 4×4×4 k-mesh, 8×8×8 k-mesh for the density of states): 37 s on 16 vCPUs (Intel Xeon).", "Together these used 77 vCPU-minutes."]}}